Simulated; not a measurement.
{"formula": "SmOBr", "space_group": "P4/nmm", "property": "lattice thermal conductivity", "of": {"temperature_K": 300}, "method": {"name": "the phonons' Boltzmann equation with three-phonon, four-phonon and isotope scattering, and wave-like tunnelling between branches, on forces from r²SCAN+rVV10", "program": "Our DFT code, phono3py 4.13 and FourPhonon 1.3, with our own scripts for the force constants", "known_error": "In our test of r²SCAN+rVV10 near 300 K on 14 crystals of layers or chains, and none of molecules, it was typically a factor of 1.4 from the measured value, and mostly too high."}, "notes": ["The conductivity is a mean over directions, for the perfect lattice as it is at 0 K, whether or not that survives to this temperature.", "The force constants were fitted to the forces in 108 randomly displaced supercells, with Born charges found by perturbation theory in our DFT code with r²SCAN.", "Across weak bonds the value is the least sure: in three layered crystals, other random supercells moved it by 11 to 24%, and the ratio of the best direction to the worst by up to 37%.", "The strongest bonds set the cubic forces' share, which says little of a loosely held atom.", "The carriers' medians are weighted by the heat that each mode carries, and that of the free path needn't be the product of the other two. These medians follow whichever modes still carry the heat, so more scattering can raise them.", "The carriers' speed along a direction is only its part that way, and the figures that name no direction are of the mean.", "Branches are counted from the lowest at each wavevector.", "The phonons' mesh has 2,601 wavevectors, and a listed mode's share of the heat is that of all its equivalent wavevectors together. The modes nearest Γ also stand for the longer waves that the mesh misses, so their shares, and those of the lowest frequencies, depend on the mesh.", "Tunnelling between branches is in the conductivity, and is left out of the shares of the heat and of the medians.", "The grains' walls are taken to scatter every phonon. The values by axis within one grain include tunnelling.", "The 4f levels of Sm, which scatter phonons and hold heat in a real crystal, are left out.", "Wavevectors q are in the reciprocal axes of the conventional cell.", "Our tests of these vibrations against measurement had no crystal with a partly filled 4f shell in the core.", "The remaining notes are on the crystal's structure and ground state.", "Sm is calculated as trivalent, with its 4f electrons held in the core, so their moment and levels are left out. Its PAW file is pslibrary's, regenerated with an added f projector that was set by agreement with VASP.", "Sm's empty 4f level may really lie below the conduction band, and narrow the gap.", "The gap in r²SCAN+rVV10 is usually too narrow, unless a real 4f level lies inside it."], "values": {"conductivity_W_per_m_K": 6.6, "conductivity_by_axis_W_per_m_K": {"a": 9.1, "b": 9.1, "c": 1.4}, "isotopically_pure_conductivity_W_per_m_K": 6.7, "conductivity_in_100_nm_grains_W_per_m_K": 5.1, "conductivity_by_axis_within_one_100_nm_grain_W_per_m_K": {"a": 7.1, "b": 7.1, "c": 1.2}, "frequency_below_which_heat_is_carried_in_100_nm_grains_cm-1": {"50%": 78, "90%": 419}, "percent_of_heat_by_the_lowest_three_branches_in_100_nm_grains": 57, "lattice_thermal_diffusivity_mm2_per_s": 3.7, "isochoric_heat_capacity_MJ_per_m3_K": 1.77, "heat_carriers": {"median_free_path_nm": 20, "median_speed_km_per_s": 2.5, "median_lifetime_ps": 7.6, "percent_of_heat_capacity_that_carries_half_the_heat": 4.8}, "heat_carriers_along_the_best_direction": {"median_speed_km_per_s": 2.1, "median_lifetime_ps": 7.8, "percent_of_heat_capacity_that_carries_half_the_heat": 3.0}, "heat_carriers_along_the_worst_direction": {"median_speed_km_per_s": 1.0, "median_lifetime_ps": 7.0, "percent_of_heat_capacity_that_carries_half_the_heat": 2.2}, "frequency_below_which_heat_is_carried_cm-1": {"50%": 68, "90%": 406}, "percent_of_heat_by_frequency_cm-1": {"0 to 50": 30, "50 to 100": 39, "100 to 150": 11, "150 to 200": 3, "200 to 250": 0, "250 to 300": 0, "300 to 350": 0, "350 to 400": 6, "400 to 450": 8, "over 450": 4}, "percent_of_heat_by_branch": {"1": 21, "2": 22, "3": 22, "4": 4, "5": 2, "6": 1, "7 to 18": 29}, "modes_that_carry_the_most_heat": [{"branch": 3, "at": "q = (1/17, 0, 0)", "equivalent_wavevectors": 4, "frequency_cm-1": 23, "speed_km_per_s": 4.6, "lifetime_ps": 82, "percent_of_heat": 2.9}, {"branch": 2, "at": "q = (1/17, 1/17, 0)", "equivalent_wavevectors": 4, "frequency_cm-1": 20, "speed_km_per_s": 2.8, "lifetime_ps": 130, "percent_of_heat": 1.4}, {"branch": 3, "at": "q = (1/17, 0, 1/9)", "equivalent_wavevectors": 8, "frequency_cm-1": 27, "speed_km_per_s": 4.2, "lifetime_ps": 28, "percent_of_heat": 1.4}, {"branch": 3, "at": "q = (2/17, 1/17, 1/9)", "equivalent_wavevectors": 16, "frequency_cm-1": 52, "speed_km_per_s": 3.9, "lifetime_ps": 15, "percent_of_heat": 1.0}, {"branch": 2, "at": "q = (1/17, 0, 0)", "equivalent_wavevectors": 4, "frequency_cm-1": 14, "speed_km_per_s": 2.9, "lifetime_ps": 70, "percent_of_heat": 1.0}, {"branch": 2, "at": "q = (1/17, 1/17, 1/9)", "equivalent_wavevectors": 8, "frequency_cm-1": 22, "speed_km_per_s": 2.7, "lifetime_ps": 47, "percent_of_heat": 0.8}, {"branch": 2, "at": "q = (2/17, 1/17, 1/9)", "equivalent_wavevectors": 16, "frequency_cm-1": 33, "speed_km_per_s": 2.7, "lifetime_ps": 27, "percent_of_heat": 0.8}, {"branch": 3, "at": "q = (2/17, 0, 1/9)", "equivalent_wavevectors": 8, "frequency_cm-1": 47, "speed_km_per_s": 4.2, "lifetime_ps": 22, "percent_of_heat": 0.8}], "heat_capacity_weighted_anharmonic_linewidth_percent_of_frequency": 1.4, "cubic_forces_at_classical_thermal_displacements_percent_of_harmonic": 14, "four_phonon_percent_of_heat_carrying_phonons_scattering": 9, "tunnelling_percent_of_conductivity": 2}, "structure": {"origin_choice": 2, "cell": {"a": 3.94, "c": 7.909}, "sites": [["Sm", "2c", 0.25, 0.25, 0.1479], ["O", "2a", 0.75, 0.25, 0], ["Br", "2c", 0.25, 0.25, 0.6531]], "relaxed_in": "r²SCAN+rVV10", "starting_structure": "a measured one from the Crystallography Open Database"}, "ground_state": {"method": "r²SCAN+rVV10", "program": "our DFT code", "energy_above_hull_meV_per_atom": 0, "magnetic_order_without_4f_moments": "none"}, "notes_on_the_results": {"notes": ["The conductivity would be 13% higher without four-phonon scattering, and 9% lower in the relaxation-time approximation.", "Our own correction for the longest sound waves, which phono3py's mesh samples poorly, gives 4% of the conductivity.", "By the fitted force constants, the lowest optical mode at Γ is 87 cm⁻¹, moving the atoms mostly perpendicular to c, with 67% of its kinetic energy on Br and 31% on Sm; and the lowest mode of the waves that double the cell, at Z, is 27 cm⁻¹, moving the atoms mostly along c, with 70% of its kinetic energy on Sm and 23% on Br. Under 40 cm⁻¹ the fit can be off by tens of cm⁻¹, and can hide a weak instability. A mode can be low because its atoms are heavy, so these shares needn't show which atom is held most loosely.", "A separate calculation of its harmonic spectrum, by frozen waves, found no imaginary mode at its own wavevectors."]}, "run_times": {"this_property": ["Drawing of randomly displaced supercells: 1 s on 4 vCPUs (Intel Xeon).", "Our DFT code, r²SCAN+rVV10 single point, 110 runs: from 9 s (18 atoms, 12 k-points) to 23 s (30 atoms, 8 k-points) on 4 vCPUs (AMD EPYC), summing to 28 min.", "Our DFT code, r²SCAN+rVV10 single point, 2 runs (30 atoms, 10 k-points): 8 s each on 16 vCPUs (AMD EPYC).", "Our DFT code, r²SCAN DFPT permittivity and Born charges with their ground state (6 atoms, 64 k-points, 64-point k-mesh for the field's response in a reduced basis, 448-point k-mesh for the sum of the electric susceptibility): 60 s on 4 vCPUs (AMD EPYC).", "phono3py and FourPhonon, phonon Boltzmann transport with three-phonon scattering and randomly sampled four-phonon processes, after a fit of force constants to given forces (6 atoms, 2,601 three-phonon q-points): 3.6 min on 16 vCPUs (AMD EPYC).", "Together these used 2.9 vCPU-hours."]}}